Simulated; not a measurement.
{"fragment": "COOH", "formula": "CHO2", "face": "Ru(10-15)", "about": "Part of a network of reactions for the thermal atomic layer deposition of Ru on itself. The slab was cut from the crystal at rev-vdW-DF2's lattice (a = 2.711, c = 4.276 Å), and is 7.2 Å thick, with its lowest 50% of atoms held. It has narrow (0001) terraces, between steps of both close-packed sorts. In rev-vdW-DF2's tests of this slab with Cl, CO and an adatom, a finer k-mesh than the energies' moved an energy of adsorption by up to 0.01 eV (0.6%), a wider cell (where the site was the same) by 0.01 eV (0.6%), and more held layers by 0.13 eV (7.0%), where the percentages are of those energies' mean size.", "method": "Plane-wave PAW DFT. rev-vdW-DF2 made the structures and vibrations, from starts that learned potentials proposed, and r²SCAN+rVV10, optB88-vdW and RPBE are single points on those structures. optB88-vdW is close kin to rev-vdW-DF2, so their agreement shows little, and RPBE has no dispersion, so it binds large fragments too weakly. A star marks what is adsorbed. Each fragment is alone in its cell on a clean face, where a film that grows is crowded and rough. Energies are electronic, with no zero-point energy unless they say so. The slab is Ru80, with its lowest 40 atoms held, in a cell of 1.35 nm² by 25 Å, with a dipole correction. Its k-mesh is 2×2 shifted for structures and 3×3 for energies, which are extrapolated from a Gaussian smearing of 0.2 eV. Each energy had a search for lower electronic states. rev-vdW-DF2's also tested for a magnet, and the other methods have spin only where it found one. Free molecules and solids were relaxed in rev-vdW-DF2 too, in cells and meshes of their own, and each method has one cutoff for them and the slab. Atoms count as bonded within 1.22 times the sum of their covalent radii plus 0.1 Å, and hollows of different stacking aren't told apart. Wavenumbers are with the slab held still, so by the reduced mass the stretch of a bond to one of its atoms is too low, by up to about half where that atom is much the lighter.", "search": "The learned potential PET-MAD relaxed 112 starts, which were made by docking it at random sites. It then tried 64 changes to the lowest. Another learned potential relaxed 144 more starts. DFT relaxed 5 of the proposed structures.", "known_errors": ["Against 9 binding energies of H, O and small molecules on Ru, Rh and Ir, derived from measurements, the mean absolute error was 0.33 eV (29% of the mean size) in rev-vdW-DF2, 0.49 (43%) in r²SCAN+rVV10, 0.33 (29%) in optB88-vdW and 0.29 (25%) in RPBE. In rev-vdW-DF2, all of them were too strong. RPBE's error is mostly that of NH₃ and two alkanes, which it binds too weakly or not at all. In rev-vdW-DF2, 7 differences between them of over 0.2 eV (0.61 on average) were 25% off, and 100% had the right sign. So rev-vdW-DF2 missed our pass mark (0.2 eV and 25%, with differences under 50% off and 85% right in sign). Trends between faces are barely tested. No measured case had a halogen, a precursor or a large ligand, or was on Mo or a compound.", "A random 75 early fragments were searched again, about three times as hard and from another seed. In rev-vdW-DF2 that found a state over 0.1 eV lower (3% of a mean formation energy) in 6 of them, by at most 0.8 eV. The larger ones among them had had about 50 to 65 starts on PET-MAD, where later ones have 112."], "first_starts_that_became_something_else_on_PET-MAD": {"CO* + OH*": 3}, "formation_energy_eV": {"reaction": "2 H2O(g) + CH4(g) → COOH* + 3.5 H2(g)", "rev-vdW-DF2": 0.77, "r²SCAN+rVV10": 0.87, "optB88-vdW": 0.69, "RPBE": 1.49, "range": "0.80 eV, 84% of their mean size (0.18 eV without RPBE)", "signs": "agree"}, "in_rev-vdW-DF2": {"bonded": "O to 1 Ru; C to 1 Ru", "bonds_to_the_slab_Å": {"O1–Ru(s)": [2.09], "C2–Ru(s)": [2.03]}, "own_bonds_Å": {"O1–C2": 1.27, "C2–O3": 1.34, "O3–H4": 0.98}, "bader_charge_e": -0.4, "bader_charges_e": {"O1": -1.08, "C2": 1.18, "O3": -1.06, "H4": 0.57}, "work_function_eV": {"clean": 4.87, "with_it": 5.04}, "d_band_centre_of_the_bonded_atoms_when_clean_eV": -1.32, "largest_move_of_a_slab_atom_Å": 0.06, "wavenumbers_cm-1": "30 88 147 233 346 446 584 704 1105 1213 1402 3586", "poses_and_their_eV_above_it_on_the_structures_mesh": [["O to 1 Ru; C to 1 Ru", 0.0], ["O to 1 Ru; C to 1 Ru", 0.15], ["O to 2 Ru; C to 2 Ru", 0.18]], "structure_Å": "O1 0.00 0.00 1.90; C2 0.17 -1.25 1.77; O3 0.17 -1.93 2.93; H4 0.30 -2.88 2.71; Ru(s) 0.06 0.60 -0.11; Ru(s) 0.37 -2.03 -0.10"}, "run_times": ["a search for a fragment's poses with the learned potential PET-MAD (84 atoms): 868 s on 16 vCPUs (Intel Xeon).", "relaxations with a learned potential, and not DFT (84 atoms): 28 s on one shared H100.", "rev-vdW-DF2 relaxation of a slab, 6 runs (80 to 84 atoms): 45 to 251 s each on 16 vCPUs (AMD EPYC, Intel Xeon).", "rev-vdW-DF2 single point on a slab, with a search for lower electronic states, 3 runs (80 to 84 atoms): 31 to 732 s each on 16 vCPUs (AMD EPYC).", "r²SCAN+rVV10 single point on a slab, with a search for lower electronic states, 2 runs (80 to 84 atoms): 170 to 315 s each on 16 vCPUs (AMD EPYC, Intel Xeon).", "optB88-vdW single point on a slab, with a search for lower electronic states, 2 runs (80 to 84 atoms): 45 to 64 s each on 16 vCPUs (AMD EPYC).", "RPBE single point on a slab, with a search for lower electronic states, 2 runs (80 to 84 atoms): 39 to 80 s each on 16 vCPUs (AMD EPYC, Intel Xeon).", "rev-vdW-DF2 force constants of an adsorbate by finite differences in the DFT code (84 atoms): 602 s on 16 vCPUs (AMD EPYC)."]}